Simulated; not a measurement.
{"formula": "LaNiSi2", "space_group": "Cmcm", "property": "electron–phonon coupling and superconductivity", "method": {"name": "Harmonic phonons and their coupling to the electrons by linear response in r²SCAN, without spin–orbit coupling, and then the isotropic Eliashberg equations, with an assumed μ* of 0.13, the conventional value (arXiv:cond-mat/9604124), which we take at the phonons' root mean square energy", "program": "dft", "known_error": "In our tests on 39 superconductors it gave 0.3 to 5.5 times the measured transition temperature, and typically 1.3 times, on 20 its λ was typically 1.5 times the value inferred from experiment, and a few metals that hardly superconduct, or don't, got transitions of up to 12 K."}, "notes": ["The mesh of phonons stands for a supercell 12 Å wide. The electrons' smearing of 0.4 eV, with which the phonons were calculated, can hide a weak charge-density wave. For the sums over the Fermi surface, the phonons and their coupling were interpolated onto a much denser mesh.", "In our test, V and two compounds of Ni got three to five times their measured transitions, and other crystals that are rich in V, Cr or Ni may too.", "Our own script gets the gap at 0 K, which is Δ and not 2Δ, from the isotropic transition by Mitrović's fit, the coherence length from that gap, and the penetration depth from λ and the plasma energy, as means over directions for a crystal without defects."], "caution": "Some of these results are doubtful; see the notes after them.", "structure": {"cell": {"a": 4.229, "b": 16.627, "c": 4.095}, "sites": [["La", "4c", 0, 0.108, 0.25], ["Ni", "4c", 0, 0.3177, 0.25], ["Si", "4c", 0, 0.4591, 0.25], ["Si", "4c", 0, 0.75, 0.25]], "relaxed_in": "r²SCAN", "starting_structure": "a calculated one from the Materials Project"}, "values": {"electron_phonon_coupling_lambda": 0.41, "lambda_by_the_element_that_moves": {"La": 0.11, "Ni": 0.09, "Si": 0.21}, "three_lowest_branches_share_of_lambda_percent": 17, "most_strongly_coupled_share_of_the_zone_that_gives_half_of_lambda_percent": 40, "superconducting_temperature_K": 0.46, "superconducting_temperature_at_other_mu_star_K": {"0.10": 1.1, "0.16": 0.16}, "superconducting_temperature_anisotropic_K": 0.52, "superconducting_temperature_by_mcmillans_formula_K": 0.54, "superconducting_temperature_by_allen_and_dynes_formula_K": 0.55, "superconducting_gap_meV": 0.07, "london_penetration_depth_nm": 54, "coherence_length_nm": 1100, "sommerfeld_coefficient_with_phonon_enhancement_mJ_per_K2_per_mol_of_formula_units": 5.8, "states_of_both_spins_at_fermi_level_per_eV_per_atom": 0.43, "plasma_energy_eV": 4.3, "root_mean_square_fermi_speed_1e6_m_per_s": 0.54, "coupling_weighted_logarithmic_mean_phonon_energy_meV": 22, "coupling_weighted_root_mean_square_phonon_energy_meV": 26, "lambda_times_mean_square_phonon_energy_meV2": 270, "phonon_energy_below_which_half_of_lambda_lies_meV": 24, "highest_phonon_energy_meV": 45}, "ground_state": {"method": "r²SCAN", "program": "dft", "energy_above_hull_meV_per_atom": 0, "magnetic_order": "none"}, "notes_on_the_results": {"notes": ["The density of states is averaged over much less than 0.1 eV, and a mean over that range differs from it.", "The anisotropic transition temperature is from equations that let the gap vary over the Fermi surface, and follow the density of states away from the Fermi level. At a quarter of that temperature, the middle 90% of the states at the Fermi level have gaps of 0.061 to 0.096 meV, a spread of 46% of their mean. With a transition under 1 K, that spread is unsure, and isn't among the values.", "With an eighth of the points on the mesh for the Fermi surface, λ comes out 7% lower, and the transition 0.2 K lower. That is usually mostly the coarser mesh's own error, and no error bar. The full mesh's density of states is within 3% of the converged one. The phonons' own mesh wasn't refined. The phonons were calculated directly at none of the wavevectors that would double the primitive cell, so an instability there could be missed."]}, "run_times": {"this_property": ["r²SCAN single point, 2 runs (8 atoms): 8 s (64 k-points) and 22 s (576 k-points) on 4 vCPUs (AMD EPYC).", "r²SCAN relaxation (8 atoms, 270 k-points, 2 steps): 8 s on 16 vCPUs (AMD EPYC).", "r²SCAN DFPT electron–phonon coupling with its ground state, Boltzmann resistivity and Eliashberg equations (8 atoms, 405 k-points, 15-point q-mesh, 7,680-point fine k- and q-mesh): 78 min on 60 vCPUs (Intel Xeon).", "Together these used 78 vCPU-hours."]}}